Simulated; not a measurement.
{"formula": "Y2RhCu", "space_group": "Amm2", "property": "Bader charges", "method": {"name": "r²SCAN, with Bader's analysis of the density", "program": "our DFT code", "known_error": "In our tests on over 100 crystals, our DFT code's and VASP's mean charges of an element differed by 0.01 e in the median, and by about 0.3 e at most, in perchlorates, where our DFT code's match a calculation with all the electrons."}, "notes": ["A Bader charge is not an oxidation state: in a salt it's usually smaller, and in an alloy it also counts how the atoms share the space.", "Our own script averages the atoms' charges, and gives any maximum of the density on a bond between two like atoms of a non-metal or metalloid to those atoms.", "Electrons between the atoms, as in an electride, count as an atom's unless the density has a maximum there."], "caution": "The crystal's structure or ground state is in some doubt; see the notes after the results.", "structure": {"cell": {"a": 4.304, "b": 3.82, "c": 10.386}, "sites": [["Y", "2a", 0, 0, 0], ["Y", "2b", 0.5, 0, 0.2781], ["Rh", "2a", 0, 0, 0.7189], ["Cu", "2b", 0.5, 0, 0.5668]], "relaxed_in": "r²SCAN", "starting_structure": "a calculated one from the Alexandria database"}, "values": {"mean_charges_e": {"Y": 1.57, "Rh": -1.89, "Cu": -1.25}, "mean_basin_volumes_Å3": {"Y": 16.6, "Rh": 28.8, "Cu": 23.3}}, "ground_state": {"method": "r²SCAN", "program": "our DFT code", "energy_above_hull_meV_per_atom": 15, "magnetic_order": "none"}, "notes_on_the_results": {"notes": ["The remaining notes are on the crystal's structure and ground state.", "The crystal lies 15 meV per atom above another structure of this formula, one from OQMD in space group P2_1/m."]}, "run_times": {"this_property": ["Our DFT code, r²SCAN single point with Bader charges (4 atoms, 2,808 k-points): 48 s on 4 vCPUs (AMD EPYC)."]}}